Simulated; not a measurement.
{"series": "Ru adatoms at steps of Ir", "what_changes": "the step", "about": "These values are gathered from the members' own records, and the series may have further members that aren't given here. A pair of members is compared in the methods that have both. The methods disagree on it if two put it in opposite orders, each by more than any stated margin, and it's otherwise too close to tell if one is within that margin. Signs are counted likewise. A percentage is null where the mean size is within the margin. Agreement between methods doesn't show that they're right.", "quantities": [{"quantity": "barrier for hopping along the step's foot, in eV", "methods_and_checks": ["Plane-wave PAW in the DFT code. Sites and paths were searched on a learned potential that was corrected to each member's first method, and were converged in every semilocal one, while any hybrid's values are single points. The steps lie only four to six rows apart, and wider terraces weren't tried. That, the slab's thinness and its k-mesh can each move a small value by a large part of itself. A barrier for hopping is the highest saddle on the lowest route that was found from the adatom's lowest site to a copy of it, less that site's energy. Against 5 measured barriers along steps, r²SCAN+rVV10's median error is 35% (0.27 eV), and against 10 measured Ehrlich–Schwoebel barriers it is 0.15 eV (120% of their mean size), with 0.68 eV the worst. PBEsol's are 39% and 136%, and RPBE's 30% and 98%. Always guessing the median measured value would err by 18% and 0.05 eV (44%), so both miss our marks. It was noticed afterwards that one measured descent probably counts from a trap at the step's brink. Counted so, r²SCAN+rVV10's median error falls to 0.10 eV (85%), which still misses. Real steps have kinks, at which descent can be easier."], "members": [{"member": "a B step (with a triangular microfacet) of Ir(111)", "note": "Its own record lists a doubt.", "r²SCAN+rVV10": 0.835, "PBEsol": 0.767, "RPBE": 0.673}, {"member": "a close-packed step of Ir(100)", "note": "Its own record lists a doubt.", "r²SCAN+rVV10": 0.935, "PBEsol": 1.117, "RPBE": 0.949}, {"member": "an A step (with a square microfacet) of Ir(111)", "note": "Its own record lists a doubt.", "r²SCAN+rVV10": 1.001, "PBEsol": 1.216, "RPBE": 1.041}], "agreement": {"margin": 0.02, "all methods": {"on_each_member's_sign": {"agree": 3, "disagree": 0}, "on_each_pair's_order": {"agree": 3, "disagree": 0}}, "PBEsol against r²SCAN+rVV10": {"on_each_member's_sign": {"agree": 3, "disagree": 0}, "on_each_pair's_order": {"agree": 3, "disagree": 0}, "mean_difference": 0.11, "mean_absolute_difference_as_percent_of_the_mean_size": 16.8, "mean_absolute_difference_in_changes_between_members_as_percent_of_their_mean_size": 170.5}, "RPBE against r²SCAN+rVV10": {"on_each_member's_sign": {"agree": 3, "disagree": 0}, "on_each_pair's_order": {"agree": 3, "disagree": 0}, "mean_difference": -0.036, "mean_absolute_difference_as_percent_of_the_mean_size": 7.8, "mean_absolute_difference_in_changes_between_members_as_percent_of_their_mean_size": 121.7}}}, {"quantity": "Ehrlich–Schwoebel barrier, by a hop, in eV", "methods_and_checks": ["Plane-wave PAW in the DFT code. Sites and paths were searched on a learned potential that was corrected to each member's first method, and were converged in every semilocal one, while any hybrid's values are single points. The steps lie only four to six rows apart, and wider terraces weren't tried. That, the slab's thinness and its k-mesh can each move a small value by a large part of itself. An Ehrlich–Schwoebel barrier is the descent's saddle less that of the terrace's hop. Against 5 measured barriers along steps, r²SCAN+rVV10's median error is 35% (0.27 eV), and against 10 measured Ehrlich–Schwoebel barriers it is 0.15 eV (120% of their mean size), with 0.68 eV the worst. PBEsol's are 39% and 136%, and RPBE's 30% and 98%. Always guessing the median measured value would err by 18% and 0.05 eV (44%), so both miss our marks. It was noticed afterwards that one measured descent probably counts from a trap at the step's brink. Counted so, r²SCAN+rVV10's median error falls to 0.10 eV (85%), which still misses. Real steps have kinks, at which descent can be easier."], "members": [{"member": "a B step (with a triangular microfacet) of Ir(111)", "note": "Its own record lists a doubt.", "r²SCAN+rVV10": 0.186, "PBEsol": 0.043, "RPBE": 0.018}, {"member": "a close-packed step of Ir(100)", "note": "Its own record lists a doubt.", "r²SCAN+rVV10": 0.414, "PBEsol": 0.519, "RPBE": 0.337}, {"member": "an A step (with a square microfacet) of Ir(111)", "note": "Its own record lists a doubt.", "r²SCAN+rVV10": 0.153, "PBEsol": 0.079, "RPBE": 0.015}], "agreement": {"margin": 0.02, "all methods": {"on_each_member's_sign": {"agree": 1, "disagree": 0, "too_close_to_tell": 2}, "on_each_pair's_order": {"agree": 2, "disagree": 1}}, "PBEsol against r²SCAN+rVV10": {"on_each_member's_sign": {"agree": 3, "disagree": 0}, "on_each_pair's_order": {"agree": 2, "disagree": 1}, "mean_difference": -0.0373, "mean_absolute_difference_as_percent_of_the_mean_size": 42.8, "mean_absolute_difference_in_changes_between_members_as_percent_of_their_mean_size": 95.0}, "RPBE against r²SCAN+rVV10": {"on_each_member's_sign": {"agree": 1, "disagree": 0, "too_close_to_tell": 2}, "on_each_pair's_order": {"agree": 2, "disagree": 0, "too_close_to_tell": 1}, "mean_difference": -0.128, "mean_absolute_difference_as_percent_of_the_mean_size": 50.9, "mean_absolute_difference_in_changes_between_members_as_percent_of_their_mean_size": 34.9}}}, {"quantity": "Ehrlich–Schwoebel barrier, by exchange, in eV", "methods_and_checks": ["Plane-wave PAW in the DFT code. Sites and paths were searched on a learned potential that was corrected to each member's first method, and were converged in every semilocal one, while any hybrid's values are single points. The steps lie only four to six rows apart, and wider terraces weren't tried. That, the slab's thinness and its k-mesh can each move a small value by a large part of itself. An Ehrlich–Schwoebel barrier is the descent's saddle less that of the terrace's hop. Against 5 measured barriers along steps, r²SCAN+rVV10's median error is 35% (0.27 eV), and against 10 measured Ehrlich–Schwoebel barriers it is 0.15 eV (120% of their mean size), with 0.68 eV the worst. PBEsol's are 39% and 136%, and RPBE's 30% and 98%. Always guessing the median measured value would err by 18% and 0.05 eV (44%), so both miss our marks. It was noticed afterwards that one measured descent probably counts from a trap at the step's brink. Counted so, r²SCAN+rVV10's median error falls to 0.10 eV (85%), which still misses. Real steps have kinks, at which descent can be easier."], "members": [{"member": "a B step (with a triangular microfacet) of Ir(111)", "note": "Its own record lists a doubt.", "r²SCAN+rVV10": 0.297, "PBEsol": 0.102, "RPBE": 0.214}, {"member": "a close-packed step of Ir(100)", "note": "Its own record lists a doubt.", "r²SCAN+rVV10": 0.243, "PBEsol": 0.221, "RPBE": 0.178}, {"member": "an A step (with a square microfacet) of Ir(111)", "note": "Its own record lists a doubt.", "r²SCAN+rVV10": 0.161, "PBEsol": -0.037, "RPBE": 0.003}], "agreement": {"margin": 0.02, "all methods": {"on_each_member's_sign": {"agree": 2, "disagree": 1}, "on_each_pair's_order": {"agree": 2, "disagree": 1}}, "PBEsol against r²SCAN+rVV10": {"on_each_member's_sign": {"agree": 2, "disagree": 1}, "on_each_pair's_order": {"agree": 2, "disagree": 1}, "mean_difference": -0.138, "mean_absolute_difference_as_percent_of_the_mean_size": 59.2, "mean_absolute_difference_in_changes_between_members_as_percent_of_their_mean_size": 129.4}, "RPBE against r²SCAN+rVV10": {"on_each_member's_sign": {"agree": 2, "disagree": 0, "too_close_to_tell": 1}, "on_each_pair's_order": {"agree": 3, "disagree": 0}, "mean_difference": -0.102, "mean_absolute_difference_as_percent_of_the_mean_size": 43.7, "mean_absolute_difference_in_changes_between_members_as_percent_of_their_mean_size": 68.4}}}, {"quantity": "energy at the step's foot, from the terrace, in eV", "methods_and_checks": ["Plane-wave PAW in the DFT code. Sites and paths were searched on a learned potential that was corrected to each member's first method, and were converged in every semilocal one, while any hybrid's values are single points. The steps lie only four to six rows apart, and wider terraces weren't tried. That, the slab's thinness and its k-mesh can each move a small value by a large part of itself. It is negative where the step's foot binds the adatom more strongly than the terrace does. It wasn't checked against measurements."], "members": [{"member": "a B step (with a triangular microfacet) of Ir(111)", "note": "Its own record lists a doubt.", "r²SCAN+rVV10": -1.041, "PBEsol": -1.08, "RPBE": -0.82}, {"member": "a close-packed step of Ir(100)", "note": "Its own record lists a doubt.", "r²SCAN+rVV10": -0.302, "PBEsol": -0.438, "RPBE": -0.256}, {"member": "an A step (with a square microfacet) of Ir(111)", "note": "Its own record lists a doubt.", "r²SCAN+rVV10": -1.497, "PBEsol": -1.579, "RPBE": -1.306}], "agreement": {"margin": 0.02, "all methods": {"on_each_member's_sign": {"agree": 3, "disagree": 0}, "on_each_pair's_order": {"agree": 3, "disagree": 0}}, "PBEsol against r²SCAN+rVV10": {"on_each_member's_sign": {"agree": 3, "disagree": 0}, "on_each_pair's_order": {"agree": 3, "disagree": 0}, "mean_difference": -0.0857, "mean_absolute_difference_as_percent_of_the_mean_size": 9.0, "mean_absolute_difference_in_changes_between_members_as_percent_of_their_mean_size": 8.1}, "RPBE against r²SCAN+rVV10": {"on_each_member's_sign": {"agree": 3, "disagree": 0}, "on_each_pair's_order": {"agree": 3, "disagree": 0}, "mean_difference": 0.153, "mean_absolute_difference_as_percent_of_the_mean_size": 16.1, "mean_absolute_difference_in_changes_between_members_as_percent_of_their_mean_size": 14.6}}}, {"quantity": "adsorption energy at the step's foot, in eV", "methods_and_checks": ["Plane-wave PAW in the DFT code. Sites and paths were searched on a learned potential that was corrected to each member's first method, and were converged in every semilocal one, while any hybrid's values are single points. The steps lie only four to six rows apart, and wider terraces weren't tried. That, the slab's thinness and its k-mesh can each move a small value by a large part of itself. An adsorption energy is from the clean slab and the free atom, and is negative where the atom binds. Against 26 measured adsorption energies of metal atoms, nearly all on metals, r²SCAN+rVV10's median error is 26% (0.53 eV; always guessing the measured median gives 15%), and it binds too strongly in 21. That misses our mark of 10%."], "members": [{"member": "a B step (with a triangular microfacet) of Ir(111)", "note": "Its own record lists a doubt.", "r²SCAN+rVV10": -6.04, "PBEsol": -6.813, "RPBE": -5.176}, {"member": "a close-packed step of Ir(100)", "note": "Its own record lists a doubt.", "r²SCAN+rVV10": -6.475, "PBEsol": -7.328, "RPBE": -5.648}, {"member": "an A step (with a square microfacet) of Ir(111)", "note": "Its own record lists a doubt.", "r²SCAN+rVV10": -6.487, "PBEsol": -7.3, "RPBE": -5.65}], "agreement": {"margin": 0.02, "all methods": {"on_each_member's_sign": {"agree": 3, "disagree": 0}, "on_each_pair's_order": {"agree": 2, "disagree": 0, "too_close_to_tell": 1}}, "PBEsol against r²SCAN+rVV10": {"on_each_member's_sign": {"agree": 3, "disagree": 0}, "on_each_pair's_order": {"agree": 2, "disagree": 0, "too_close_to_tell": 1}, "mean_difference": -0.813, "mean_absolute_difference_as_percent_of_the_mean_size": 12.8, "mean_absolute_difference_in_changes_between_members_as_percent_of_their_mean_size": 17.9}, "RPBE against r²SCAN+rVV10": {"on_each_member's_sign": {"agree": 3, "disagree": 0}, "on_each_pair's_order": {"agree": 2, "disagree": 0, "too_close_to_tell": 1}, "mean_difference": 0.843, "mean_absolute_difference_as_percent_of_the_mean_size": 13.3, "mean_absolute_difference_in_changes_between_members_as_percent_of_their_mean_size": 8.3}}}]}